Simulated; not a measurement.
{"formula": "Rh2Pt3Sn", "space_group": "Fddd", "property": "Mössbauer parameters", "of": {"nucleus": "119Sn"}, "method": {"name": "r²SCAN", "program": "dft", "known_error": "In our tests its isomer shifts missed 27 measured ones by 0.12 mm/s on average, and its splittings were typically a quarter off, and too large for tin(II)."}, "notes": ["The parameters are for atoms at rest. Velocities are for the γ ray of 23.87 keV. The splitting has the sign of eQVzz, for the excited level's tabulated quadrupole moment Q of −132 mb (Stone, IAEA, INDC(NDS)-0833, 2021).", "The hyperfine field rests on the calculated magnetic order, leaves out its orbital and dipolar parts, and isn't given as a value. At Sb in Pd₂MnSb it was 15% too large (Phys. Rev. C 13, OSTI 7362589).", "The isomer shift is against CaSnO₃ or SnO₂, from the density at the nucleus by a straight line that is fitted to the measured shifts of 27 sites. How well it ranks similar crystals hasn't been tested.", "Spin–orbit coupling is left out, which can move the gradients at and beside Pt and Sn. In our tests it moved some heavy elements' by next to nothing, and Bi's in Bi₂Se₃ by over half.", "The gradients are those of the magnetic state, whose order, uneven filling of the orbitals or slight distortion can give a site a gradient or an asymmetry that the structure's symmetry forbids.", "The remaining notes are on the crystal's structure and ground state.", "The magnetic orders were compared without spin–orbit coupling, which is strong on Rh, and can change which is lowest.", "r²SCAN can give a metal moments that are too large, or that the real one lacks, and can choose the wrong order."], "values": {"sites": {"Sn": {"isomer_shift_mm_per_s": 1.22, "quadrupole_splitting_mm_per_s": -0.38, "Vzz_1e21_V_per_m2": 4.6, "asymmetry": 0.01, "Vzz_axis": "along a (towards a neighbouring Pt)", "contact_hyperfine_field_T": null}}}, "structure": {"origin_choice": 2, "cell": {"a": 5.639, "b": 7.809, "c": 16.876}, "sites": [["Rh", "16g", 0.125, 0.125, 0.4557], ["Pt", "8a", 0.125, 0.125, 0.125], ["Pt", "16g", 0.125, 0.125, 0.2893], ["Sn", "8b", 0.125, 0.125, 0.625]], "relaxed_in": "r²SCAN", "starting_structure": "a calculated one from the Alexandria database"}, "ground_state": {"method": "r²SCAN", "program": "dft", "energy_above_hull_meV_per_atom": 66, "magnetic_order": "ferromagnetic"}, "notes_on_the_results": {"notes": ["At Sn the calculation gives a contact hyperfine field of −3.5 T, counted as positive along the crystal's net spin moment.", "By Löwdin's projections, Sn's valence shell holds 1.31 s and 2.73 p electrons, of which the p orbital along the axis of Vzz holds 0.89 electrons, and the two across it 0.92 each on average. These counts move charge from anions to cations, so they compare only between sites with like neighbours, and to about 0.03 electron. In our tests an imbalance of under 0.2 electron followed the gradient poorly. In a few test crystals an s electron was worth about +3.6 mm/s of shift, and a p electron −0.4."]}, "run_times": {"this_property": ["r²SCAN single point with electric field gradients, 2 runs (12 atoms, spin-polarised): 67 s (495 k-points) and 1.7 min (1,080 k-points) on 16 vCPUs (Intel Xeon).", "r²SCAN single point (12 atoms, 495 k-points, spin-polarised): 68 s on 16 vCPUs (Intel Xeon).", "Together these used 63 vCPU-minutes."]}}